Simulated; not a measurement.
{"formula": "NbOF3", "space_group": "P-42_1m", "property": "effective masses", "method": {"name": "r²SCAN+rVV10 without spin–orbit coupling or phonons, as the bare bands' conductivity masses, averaged over each edge's carriers at 300 K", "program": "The DFT code and BoltzTraP2 26.3.1", "known_error": "We have no test on bands as narrow as its holes', whose masses depend strongly on the functional, and whose real carriers often hop as small polarons, while in our tests the electrons' masses of 12 semiconductors were 8% off HSE06's."}, "notes": ["A carrier's mass is the harmonic mean over directions.", "The distance to the next band is the least at one k-point, among the states within 0.1 eV of the edge.", "Values are capped at 50 mₑ. A heavier mass is only rough, and the interpolation's noise can make it far too light.", "Coordinates of k are in the reciprocal axes of the conventional cell.", "The remaining notes are on the crystal's structure and ground state.", "In a wide-gap oxide of Ti, V, Nb, Ta, Mo or W, the gap in r²SCAN+rVV10 is typically 0 to 15% below the measured edge of absorption, by our tests."], "values": {"electron_mass_mₑ": 1.3, "electron_masses_by_direction_mₑ": {"in the ab plane": 11, "along c": 0.47}, "electron_density_of_states_mass_mₑ": 3.2, "effective_density_of_conduction_states_at_300_K_per_cm3": 1.4e+20, "conduction_bottom_at": "Γ", "distance_to_the_next_conduction_band_eV": 0.0, "hole_mass_mₑ": 3.3, "hole_masses_by_direction_mₑ": {"in the ab plane": "over 50", "along c": 1.1}, "hole_density_of_states_mass_mₑ": 18, "effective_density_of_valence_states_at_300_K_per_cm3": 1.9e+21, "valence_top_at": "near k = (0.38, 0.38, 0.1)", "distance_to_the_next_valence_band_eV": 0.0}, "structure": {"cell": {"a": 8.292, "c": 3.85}, "sites": [["Nb", "4e", 0.1462, 0.6462, 0.2062], ["O", "4e", 0.1284, 0.6284, 0.7421], ["F", "4e", 0.3961, 0.8961, 0.7545], ["F", "8f", 0.1341, 0.1221, 0.7513]], "relaxed_in": "r²SCAN+rVV10", "starting_structure": "a calculated one from the Open Quantum Materials Database"}, "ground_state": {"method": "r²SCAN+rVV10", "program": "dft", "energy_above_hull_meV_per_atom": 61, "magnetic_order": "none"}, "notes_on_the_results": {"notes": ["Holes, whose edge lies at a point near k = (0.38, 0.38, 0.1): 98 mₑ in the ab plane and 1.12 along c, with a harmonic mean of 3.29. Their density-of-states mass, with all bands and valleys, is 17.7 mₑ. Two bands meet at the edge, to within 5 meV.", "The remaining notes are on the crystal's structure and ground state.", "The crystal lies 61 meV per atom above another structure of this formula, one from our own calculations in space group Cmcm."]}, "run_times": {"this_property": ["r²SCAN+rVV10 single point with band energies, 5 runs (20 atoms, 32 k-points): from 7 s (bands at 33 k-points) to 30 s (bands at 320 k-points) on 16 vCPUs, summing to 90 s.", "r²SCAN+rVV10 single point with band energies (20 atoms, 32 k-points, bands at 1 k-point): 11 s on 4 vCPUs (Intel Xeon).", "BoltzTraP2, band interpolation and Boltzmann transport (20 atoms, 15 bands, 364 irreducible k-points): 5 s on 4 vCPUs (Intel Xeon).", "Together these used 25 vCPU-minutes."]}}